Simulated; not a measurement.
{"formula": "Sr4N2BrCl", "space_group": "R-3m", "property": "relaxed structure and formation energy", "method": {"name": "r²SCAN", "program": "dft", "known_error": "On compounds other than oxides and halides in our tests, it missed measured formation enthalpies by 0.06 eV per atom and volumes by 1.6% on average. Its competing phases and elements may have used any of our builds. Put on one zero, their energies agreed within 0.13 meV per atom in nine of ten, but about one magnetic run in fifty ended in another state."}, "notes": ["A learned potential took the relaxation's first steps, and DFT finished it. No distortion of lower symmetry was looked for, except any that an order of spins or orbitals brings, so the crystal may be unstable against one.", "The hull is built from a list of measured and predicted phases of these elements, in the same method. Most of those were relaxed by a learned potential and then loosely by DFT, which in a few left the potential's cell as it was.", "A label such as Sr1 counts that element's sites, in the structure's order.", "The relaxed crystal is itself among the listed phases, one from the Materials Project.", "The gap in r²SCAN is typically 20 to 30% too narrow, by our tests."], "values": {"formation_energy_eV_per_atom": -1.599, "energy_above_hull_meV_per_atom": 0, "cohesive_energy_eV_per_atom": 4.02, "band_gap_eV": 2.25, "gap_is_direct": true, "least_direct_gap_eV": 2.25, "density_g_per_cm3": 4.31, "volume_Å3_per_atom": 23.78, "magnetic_order": "none", "dimensions_of_bonding": 3, "is_polar": false, "nearest_neighbours_Å": {"Sr–N": 2.62, "Sr–Cl": 3.13, "Sr–Br": 3.25}, "neighbours": {"Sr1": "3 N at 2.62 Å and 3 Cl at 3.13 Å [SrN₃Cl₃ octahedron, angles 77 to 96°]", "Sr2": "3 N at 2.62 Å and 3 Br at 3.25 Å [SrN₃Br₃ octahedron, angles 74 to 96°]", "N": "6 Sr at 2.62 Å", "Br": "6 Sr at 3.25 Å", "Cl": "6 Sr at 3.13 Å"}, "shortest_distances_of_other_pairs_Å": {"Sr–Sr": 3.5}, "lowest_mixture_of_other_formulas": [{"formula": "Sr10N5Br4Cl", "space_group": "R-3m", "share_of_atoms": 0.625, "formation_energy_eV_per_atom": -1.551, "structure_is_by_analogy": true}, {"formula": "Sr2NCl", "space_group": "R-3m", "share_of_atoms": 0.375, "formation_energy_eV_per_atom": -1.68, "structure_is_from": "the Materials Project"}], "energy_above_that_mixture_meV_per_atom": 0}, "structure": {"cell": {"a": 3.911, "c": 43.086}, "sites": [["Sr", "6c", 0, 0, 0.1163], ["Sr", "6c", 0, 0, 0.3876], ["N", "6c", 0, 0, 0.248], ["Br", "3a", 0, 0, 0], ["Cl", "3b", 0, 0, 0.5]], "relaxed_in": "r²SCAN", "before_relaxation": {"source": "a calculated one from the Materials Project", "space_group": "R-3m", "cell": {"a": 3.936, "c": 43.614}, "sites": [["Sr", "6c", 0, 0, 0.1159], ["Sr", "6c", 0, 0, 0.3875], ["N", "6c", 0, 0, 0.2483], ["Br", "3a", 0, 0, 0], ["Cl", "3b", 0, 0, 0.5]]}}, "notes_on_the_results": {"notes": ["Through its 3 N and 3 Cl, Sr1 shares edges with 12 Sr, and corners with 6 Sr (Sr–N/Cl–Sr 180°). Through its 3 N and 3 Br, Sr2 shares edges with 12 Sr, and corners with 6 Sr (Sr–N/Br–Sr 180°).", "The formation energy is relative to fcc Sr (ferromagnetic in r²SCAN, unlike the real metal; the moments lower that metal by about 8 meV per Sr atom), N₂ molecules, solid Br₂ and Cl₂ molecules.", "Learned potentials relaxed some other structures of this formula and put them higher, and DFT didn't calculate them, so one may still be lower. The nearest is in space group P2/m, and is estimated to lie about 5 meV per atom higher.", "No moments survive from a start with parallel spins.", "The band gap is direct, at the zone-boundary point k = (0, 0.5, 1). Here k is in the reciprocal axes of the conventional cell."]}, "run_times": {"relaxation_and_ground_state": ["The learned potential PET-MAD, first guess at the structure, which DFT may not use (8 atoms): 14 s on 4 vCPUs (AMD EPYC).", "r²SCAN single point, 2 runs (8 atoms): 7 s (200 k-points) and 11 s (64 k-points, spin-polarised) on 4 vCPUs (AMD EPYC).", "r²SCAN relaxation (8 atoms, 64 k-points, 5 steps): 7 s on 4 vCPUs (Intel Xeon).", "r²SCAN single point with band energies, 3 runs (8 atoms, 64 k-points): from 6 s (bands at 19 k-points) to 14 s (bands at 55 k-points) on 4 vCPUs, summing to 30 s.", "Together these used 4.6 vCPU-minutes."]}}